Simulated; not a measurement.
{"formula": "In7Ga5", "space_group": "Pmm2", "property": "optical response and colour of a metal", "method": {"name": "r²SCAN", "program": "dft", "known_error": "In our tests on 21 metals, its reflectance near 633 nm missed the measured one by 4 percentage points in the median, but by 19 to 28 in copper, TiN and AuAl₂, and in an earlier test by 38 in VN."}, "notes": ["The spectrum is that of independent particles, without local fields or spin–orbit coupling. The free electrons' damping isn't calculated, but taken as 0.1 eV. The transitions between bands are smeared by 0.1 eV, and their lifetimes, which would smooth peaks and dips, are left out.", "A reflectance is a flat surface's at normal incidence, and the colour is that of its mirror reflection in daylight. They and ε are means over polarisations. The film is free-standing and has that mean ε, and the sunlight is AM1.5G. The sphere is far smaller than the wavelength, and a value for a range is a mean over photon energy.", "The lowest plasmon is taken as the first energy at which ε₁ rises through zero with an ε₂ under 2, or under 5 if that zero is sharp. The strongest peak of energy loss can lie far higher. Over 8 eV ε₁ often grazes zero, so the plasmon can be many eV wide, and another zero could have counted. Its energy hasn't been tested against measurement."], "structure": {"cell": {"a": 3.284, "b": 9.692, "c": 8.629}, "sites": [["In", "1a", 0, 0, 0], ["In", "1a", 0, 0, 0.4147], ["In", "1d", 0.5, 0.5, 0.1839], ["In", "2g", 0, 0.3391, 0.4689], ["In", "2h", 0.5, 0.1637, 0.7174], ["Ga", "1d", 0.5, 0.5, 0.7472], ["Ga", "2g", 0, 0.3317, 0.9507], ["Ga", "2h", 0.5, 0.1966, 0.198]], "relaxed_in": "r²SCAN", "starting_structure": "a calculated one from the Alexandria database"}, "values": {"unscreened_plasma_energy_of_free_electrons_eV": 8.86, "least_unscreened_plasma_energy_over_polarisations_eV": 7.99, "polarisation_of_plasmon_and_onset": "along a", "lowest_plasmon_eV": 11.86, "interband_onset_eV": null, "reflectance_percent": {"450 nm": 91, "550 nm": 91, "633 nm": 91, "650 nm": 91}, "permittivity_at_633_nm": {"ε1": -46, "ε2": 17}, "interband_ε2": {"0.5 eV": 178, "0.75 eV": 76, "1 eV": 50, "1.25 eV": 47, "1.5 eV": 35, "2 eV": 15, "3 eV": 4.5, "5 eV": 0.98}, "plasmonic_quality_−ε1/ε2_at_633_nm": 2.7, "colour_CIELAB": {"L*": 96, "a*": 0, "b*": 0, "C*": 0}, "sunlight_absorbed_by_an_opaque_piece_percent": 9, "daylight_through_a_10_nm_film_percent": 12, "width_of_hyperbolic_range_eV": 0.0, "absorption_of_a_small_sphere_in_water_um2_per_um3": {"400 to 700 nm": 3.0, "700 to 1350 nm": 0.82}, "mean_interband_ε2_from_800_to_2500_nm": 65}, "ground_state": {"method": "r²SCAN", "program": "dft", "energy_above_hull_meV_per_atom": 96, "magnetic_order": "none"}, "notes_on_the_results": {"notes": ["The free electrons' plasma energy is 8.86 eV (9.4 along a, 9.1 along b and 8.0 along c). The plasmon is given for light polarised along a, where the crystal conducts best. With the transitions between bands, the lowest plasmon lies at 11.86 eV, where that polarisation's ε₁ rises through zero and ε₂, with the free electrons' part, is 0.07.", "For light polarised along a, the ε₂ of the transitions between bands is already over 1 at 0.3 eV, the lowest energy that is looked at, so no onset is given. A clear window, in which it stays under 1 just above the plasmon, is looked for only where the plasmon lies under 5 eV.", "At 633 nm, depending on the polarisation, it reflects 90% along a, 92% along b and 89% along c, a contrast of 3 points.", "The absorption of a small sphere of it in water has no strong, clear peak between 0.5 and 5 eV, but rises to 45 μm² per μm³ by 5 eV. The sphere's plasmon needs ε₁ near −3.5 and a small ε₂."]}, "run_times": {"this_property": ["r²SCAN single point with independent-particle optics (12 atoms, 240 k-points, 120-point k-mesh for the optics, 162 bands, k·p interpolation between the k-points): 3.6 min on 4 vCPUs (AMD EPYC)."]}}